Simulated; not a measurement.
{"property": "how strain changes a hop's barrier", "host": "bcc Mo", "formula": "Mo", "defect": "Re on a site of Mo paired with a vacancy of Mo", "symbol": "Re_Mo–v_Mo", "method": "Plane-wave PAW DFT, in a supercell of 128 sites with 4×4×4 k-points, Methfessel–Paxton smearing of 0.2 eV and the defect's own symmetry, at 0 K and without vibrations, dispersion or spin–orbit coupling. The starts are the lowest form and the highest saddle of the lowest path for long-range travel that a search with elastic bands had found in r²SCAN, without strain and with an older build. That path keeps the vacancy within 4.5 Å of the guest. PBEsol relaxed the atoms to 0.005 eV/Å without strain, and to 0.01 at each strain of the series. The saddle, to twice those forces, came from a minimum-mode search on 2×2×2 k-points that tested its curvature and order once but not its ends, and was mostly followed by relaxations across that mode and our own Newton steps along it. r²SCAN and RPBE each moved the atoms again, without strain. Each method has its own lattice and elastic constants, and its cutoff's middle is 390 eV in PBEsol, 450 eV in r²SCAN and 390 eV in RPBE. Each relaxed cell was searched for lower electronic states of that symmetry. A strained one starts from the unstrained structure and magnetic order, so another form may come lower under strain. Dipoles come from the stress less the perfect supercell's, averaged over the defect's own symmetry.", "known_error": "This kind missed its check against measurements. The main methods missed five measured migration volumes, all small and four of them in metals, by 93% of their mean size on average, and one in its sign. PBEsol came within 15% on average of ten activation volumes of diffusion in Cu, Ag, Au and Al, but those are mostly the vacancy's formation. Five interstitials' anisotropies at rest in bcc metals came within 4% on average, though four were measured only as one range. No compound or saddle's anisotropy was checked. The k-mesh suits the barrier and the migration volume, in which its error mostly cancels, but is coarse for each state's own relaxation volume and dipole. ", "definitions": "Strain and stress are positive in tension. The conventional cell's a lies along x and its b in the plane of x and y, and tensors are listed as xx, yy, zz, yz, xz and xy. The elastic dipole is minus the formation energy's slope in the strain, with the atoms' chemical potentials fixed. The relaxation volume is that energy's slope in the pressure, where 1 Å³ is 6.24 meV/GPa. It's the crystal's change of volume at a fixed number of sites. An atom's listed neighbours are only its nearest, and may leave out bonds that are over about a tenth longer. So these volumes and the series leave out the new site that a vacancy's atom may take elsewhere, which its formation volume and enthalpy would include. The barrier is the saddle's energy over the lowest form's, which needn't lie beside it, and leaves out the defect's formation. The migration dipole is the saddle's less the mean over the lowest form's orientations, and a positive migration volume means that pressure raises the barrier. Under biaxial strain the crystal is a film on the named plane with a free face, and under uniaxial stress a bar along the named direction with free sides, both by linear elasticity. Slopes are for the printed orientation under each equivalent plane or direction. The series takes at each sign the one that lowers the energy most, as if the defect could turn, and does so for the form and the saddle separately, so it gives the easiest copy of this hop, which needn't be enough for long-range travel. The barrier's slopes hold only while a strain splits the lowest form's orientations by less than kT.", "notes": ["Another form lay within 0.15 eV of the lowest, and could fall below it under strain."], "host_crystal": {"space_group": "Im-3m", "a_b_c_Å": {"PBEsol": [3.13, 3.13, 3.13], "r²SCAN": [3.151, 3.151, 3.151], "RPBE": [3.175, 3.175, 3.175]}, "volume_per_atom_Å3": {"PBEsol": 15.33, "r²SCAN": 15.64, "RPBE": 16.0}, "bulk_modulus_GPa": {"PBEsol": 280, "r²SCAN": 272, "RPBE": 249}, "elastic_constants_in_PBEsol_GPa": {"C11": 498, "C12": 171, "C44": 106}}, "lowest_form": {"structure_in_PBEsol": {"point_group_within_0.04_Å": "4mm", "in_words": "One Re has 8 Mo at 2.67 to 2.73 Å, and lies on a site of Mo, which in the perfect crystal has 8 neighbours at a mean 2.71 Å. A site of Mo, which in the perfect crystal has 8 neighbours at a mean 2.71 Å, is empty, with 8 Mo at 2.68 to 2.69 Å from its middle.", "nearest_atoms_Å": ["Re -1.55 0.00 0.00", "Mo -0.01 1.54 -1.54", "Mo -0.01 1.54 1.54", "Mo -0.01 -1.54 -1.54", "Mo -0.01 -1.54 1.54", "Mo 3.10 1.55 -1.55", "Mo 3.10 1.55 1.55", "Mo 3.10 -1.55 -1.55", "Mo 3.10 -1.55 1.55", "Mo -3.15 -1.56 -1.56", "Mo -3.15 -1.56 1.56", "Mo -3.15 1.56 -1.56", "Mo -3.15 1.56 1.56"]}, "Bader_charges_and_volumes_in_PBEsol": "Re -0.74 e and 18.5 Å³", "elastic_dipole_eV": {"PBEsol": [-10.9, -11.8, -11.8, 0.0, 0.0, 0.0], "r²SCAN": [-10.6, -11.5, -11.5, 0.0, 0.0, 0.0], "RPBE": [-9.7, -10.6, -10.6, 0.0, 0.0, 0.0]}, "relaxation_volume_Å3": {"PBEsol": -6.6, "r²SCAN": -6.6, "RPBE": -6.6}}, "saddle": {"structure_in_PBEsol": {"point_group_within_0.04_Å": "3m", "in_words": "One Re has 6 Mo at 2.63 to 2.65 Å, and lies 1.16 Å from a site of Mo, which in the perfect crystal has 8 neighbours at a mean 2.71 Å. A site of Mo, which in the perfect crystal has 8 neighbours at a mean 2.71 Å, is empty, with 1 Re at 1.55 Å and 7 Mo at 2.63 to 2.72 Å from its middle.", "nearest_atoms_Å": ["Re -0.45 -0.45 0.45", "Mo 1.97 -1.08 -1.97", "Mo -2.74 0.46 -0.46", "Mo 0.46 0.46 2.74", "Mo 1.97 1.97 1.08", "Mo 0.46 -2.74 -0.46", "Mo -1.08 1.97 -1.97", "Mo 2.02 -1.12 1.12", "Mo -1.12 2.02 1.12", "Mo -1.12 -1.12 -2.02", "Mo 2.01 2.01 -2.01"]}, "Bader_charges_and_volumes_in_PBEsol": "Re -0.47 e and 20.2 Å³", "elastic_dipole_eV": {"PBEsol": [-11.7, -11.7, -11.7, 1.4, 1.4, -1.4], "r²SCAN": [-10.8, -10.8, -10.8, 1.1, 1.1, -1.1], "RPBE": [-9.9, -9.9, -9.9, 1.1, 1.1, -1.1]}, "relaxation_volume_Å3": {"PBEsol": -6.7, "r²SCAN": -6.3, "RPBE": -6.4}}, "hop": {"largest_moves_between_its_ends": "Re by (1.6, 1.6, -1.6) Å", "barrier_eV": {"PBEsol": 1.54, "r²SCAN": 1.74, "RPBE": 1.49}, "migration_dipole_eV": {"PBEsol": [-0.2, -0.2, -0.2, 1.4, 1.4, -1.4], "r²SCAN": [0.5, 0.5, 0.5, 1.1, 1.1, -1.1], "RPBE": [0.4, 0.4, 0.4, 1.1, 1.1, -1.1]}, "migration_volume_Å3": {"PBEsol": -0.1, "r²SCAN": 0.3, "RPBE": 0.3}, "slopes_of_the_barrier": {"meV_per_%_of_biaxial_strain": {"(1 1 0), (1 0 -1), (0 1 -1)": {"PBEsol": -25, "r²SCAN": -26, "RPBE": -26}, "(1 -1 0), (1 0 1), (0 1 1)": {"PBEsol": 29, "r²SCAN": 16, "RPBE": 16}}, "meV_per_%_of_strain_under_uniaxial_stress": {"[1 0 0], [0 1 0], [0 0 1]": {"PBEsol": 1, "r²SCAN": -2, "RPBE": -2}}}, "classical_rates_with_an_assumed_prefactor_of_1e13_per_s": {"at_400_°C": {"log10_of_hops_per_s": {"PBEsol": 1.5, "r²SCAN": 0.0, "RPBE": 1.8}, "factor_at_1_GPa_of_pressure": {"PBEsol": 1.0, "r²SCAN": 0.97, "RPBE": 0.97}, "range_of_the_methods_in_decades": 1.8}}}, "agreement_of_the_methods": "Each of the defect's volumes and slopes has 3 methods. Of the 4 that aren't close to zero, they agree on every sign, and their range is a median 6% of the largest size.", "series_in_PBEsol": {"hydrostatic_pressure": {"volume_change_%": [-1.5, 0.0, 1.5], "pressure_GPa": [4.34, 0.0, -4.06], "lowest_form": {"mean_distance_from_Re_to_its_8_nearest_Mo_Å": [2.686, 2.7, 2.713], "mean_distance_from_an_empty_site_of_Mo_to_its_neighbours_Å": [2.668, 2.685, 2.703]}, "saddle": {"mean_distance_from_Re_to_its_6_nearest_Mo_Å": [2.626, 2.638, 2.65], "mean_distance_from_an_empty_site_of_Mo_to_its_neighbours_Å": [2.526, 2.541, 2.557]}, "barrier_eV": [1.534, 1.539, 1.54]}, "biaxial_strain_on_(1 1 0)_unless_another_is_named": {"strain_%": [-2.0, -1.0, 0.0, 1.0, 2.0], "stress_GPa": [-10.17, -4.84, 0.0, 4.36, 8.28], "volume_change_per_unit_strain": 1.09, "lowest_form": {"plane": ["(1 1 0)", "(1 1 0)", null, "(0 1 -1)", "(0 1 -1)"], "mean_distance_from_Re_to_its_8_nearest_Mo_Å": [2.68, 2.69, 2.7, 2.709, 2.719], "mean_distance_from_an_empty_site_of_Mo_to_its_neighbours_Å": [2.659, 2.672, 2.685, 2.698, 2.711]}, "saddle": {"plane": ["(1 -1 0)", "(1 -1 0)", null, "(1 1 0)", "(1 1 0)"], "mean_distance_from_Re_to_its_6_nearest_Mo_Å": [2.629, 2.633, 2.638, 2.65, 2.664], "mean_distance_from_an_empty_site_of_Mo_to_its_neighbours_Å": [2.511, 2.526, 2.541, 2.548, 2.554]}, "barrier_eV": [1.455, 1.504, 1.539, 1.508, 1.457]}, "uniaxial_stress_along_[1 0 0]_unless_another_is_named": {"strain_%": [-1.0, 0.0, 1.0], "stress_GPa": [-4.2, 0.0, 4.0], "volume_change_per_unit_strain": 0.49, "lowest_form": {"direction": ["[0 1 0]", null, "[1 0 0]"], "mean_distance_from_Re_to_its_8_nearest_Mo_Å": [2.695, 2.7, 2.704], "mean_distance_from_an_empty_site_of_Mo_to_its_neighbours_Å": [2.68, 2.685, 2.691]}, "saddle": {"mean_distance_from_Re_to_its_6_nearest_Mo_Å": [2.634, 2.638, 2.642], "mean_distance_from_an_empty_site_of_Mo_to_its_neighbours_Å": [2.536, 2.541, 2.546]}, "barrier_eV": [1.535, 1.539, 1.541]}}, "run_times": ["PBEsol relaxation and search for lower states of the perfect supercell, in the DFT code (128 atoms): 115 s on 32 vCPUs (AMD EPYC).", "PBEsol relaxation and search for lower states, in the DFT code (127 atoms): 1,107 s on 32 vCPUs (Intel Xeon).", "PBEsol relaxations and searches for lower states under strain of the perfect supercell, in the DFT code, 6 runs (128 atoms): 146 to 1,247 s each on 32 vCPUs (AMD EPYC).", "PBEsol relaxations and searches for lower states under strain, in the DFT code, 3 runs (127 atoms): 1,283 to 3,598 s each on 32 vCPUs (AMD EPYC, Intel Xeon).", "PBEsol saddle search, in the DFT code (127 atoms): 1,590 s on 32 vCPUs (AMD EPYC).", "PBEsol saddle search and search for lower states, in the DFT code (127 atoms): 1,561 s on 32 vCPUs (Intel Xeon).", "PBEsol saddle searches and searches for lower states under strain, in the DFT code, 3 runs (127 atoms): 1,895 to 5,525 s each on 32 vCPUs (AMD EPYC, Intel Xeon).", "r²SCAN relaxation and search for lower states of the perfect supercell, in the DFT code (128 atoms): 70 s on 32 vCPUs (AMD EPYC).", "r²SCAN relaxation and search for lower states, in the DFT code (127 atoms): 687 s on 32 vCPUs (Intel Xeon).", "r²SCAN saddle search and search for lower states, in the DFT code (127 atoms): 1,057 s on 32 vCPUs (AMD EPYC).", "RPBE relaxation and search for lower states of the perfect supercell, in the DFT code (128 atoms): 49 s on 32 vCPUs (AMD EPYC).", "RPBE relaxation and search for lower states, in the DFT code (127 atoms): 316 s on 32 vCPUs (AMD EPYC).", "RPBE saddle search and search for lower states, in the DFT code (127 atoms): 366 s on 32 vCPUs (AMD EPYC)."]}